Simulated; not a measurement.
{"formula": "Ag5Ga3", "space_group": "P-4m2", "property": "relaxed structure and formation energy", "method": {"name": "r²SCAN", "program": "dft", "known_error": "On alloys and other crystals with few anions or none in our tests, it missed measured formation enthalpies by 0.05 eV per atom and volumes by 1.5% on average. Its competing phases and elements may have used any of our builds. Put on one zero, their energies agreed within 0.13 meV per atom in nine of ten, but about one magnetic run in fifty ended in another state."}, "notes": ["A learned potential took the relaxation's first steps, and DFT finished it. No distortion of lower symmetry was looked for, except any that an order of spins or orbitals brings, so the crystal may be unstable against one.", "The hull is built from a list of measured and predicted phases of these elements, in the same method. Most of those were relaxed by a learned potential and then loosely by DFT, which in a few left the potential's cell as it was.", "In our tests the cohesive energies of 22 transition metals missed by 0.4 eV per atom on average, and a compound carries its elements' errors in proportion.", "The states at the Fermi level are averaged over about 0.1 eV.", "A label such as Ag1 counts that element's sites, in the structure's order.", "The formation energy is relative to fcc Ag and α-Ga."], "structure": {"cell": {"a": 4.092, "c": 8.083}, "sites": [["Ag", "1a", 0, 0, 0], ["Ag", "1b", 0.5, 0.5, 0], ["Ag", "1c", 0.5, 0.5, 0.5], ["Ag", "2g", 0, 0.5, 0.2561], ["Ga", "1d", 0, 0, 0.5], ["Ga", "2g", 0, 0.5, 0.7528]], "relaxed_in": "r²SCAN", "before_relaxation": {"source": "a calculated one, made by putting other elements into a structure from the Materials Project or the Crystallography Open Database and relaxing it with the learned potential PET-OMat", "space_group": "P-4m2", "cell": {"a": 4.097, "c": 8.414}, "sites": [["Ag", "1a", 0, 0, 0], ["Ag", "1b", 0.5, 0.5, 0], ["Ag", "1c", 0.5, 0.5, 0.5], ["Ag", "2g", 0, 0.5, 0.2558], ["Ga", "1d", 0, 0, 0.5], ["Ga", "2g", 0, 0.5, 0.7579]]}}, "values": {"formation_energy_eV_per_atom": 0.039, "energy_above_hull_meV_per_atom": 51, "cohesive_energy_eV_per_atom": 2.82, "band_gap_eV": 0.0, "states_at_fermi_level_per_eV_per_atom": 0.29, "unenhanced_sommerfeld_coefficient_mJ_per_K2_per_mol_of_atoms": 0.68, "density_g_per_cm3": 9.18, "volume_Å3_per_atom": 16.92, "magnetic_order": "none", "dimensions_of_bonding": 3, "is_polar": false, "nearest_neighbours_Å": {"Ag–Ag": 2.84, "Ag–Ga": 2.84}, "neighbours": {"Ag1": "4 Ga at 2.86 Å and 8 Ag (4 at 2.89 and 4 at 2.91 Å) [cuboctahedron]", "Ag2": "4 Ga at 2.86 Å and 8 Ag (4 at 2.89 and 4 at 2.91 Å) [cuboctahedron]", "Ag3": "4 Ag at 2.84 Å and 8 Ga at 2.89 Å [cuboctahedron]", "Ag4": "6 Ag (2 at 2.84 and 4 at 2.91 Å) and 6 Ga (2 at 2.84 and 4 at 2.89 Å) [cuboctahedron]", "Ga1": "8 Ag (4 at 2.84 and 4 at 2.89 Å) and 4 Ga at 2.89 Å [cuboctahedron]", "Ga2": "10 Ag (4 at 2.86 and 6 at 2.89 Å) and 2 Ga at 2.89 Å [cuboctahedron]"}, "lowest_mixture_of_other_formulas": [{"formula": "Ag3Ga", "space_group": "R3", "share_of_atoms": 0.833, "formation_energy_eV_per_atom": -0.014, "structure_is_by_analogy": true}, {"formula": "Ga", "share_of_atoms": 0.167}], "energy_above_that_mixture_meV_per_atom": 51}, "notes_on_the_results": {"notes": ["Another structure of this formula, one from Alexandria in space group Pmm2, lies 2 meV per atom above the crystal, which counts as a tie, and has nearly the same volume.", "No lower state came from starting with parallel spins."]}, "run_times": {"relaxation_and_ground_state": ["The learned potential PET-MAD, first guess at the structure, which DFT may not use (8 atoms): 13 s on 4 vCPUs (AMD EPYC).", "r²SCAN single point, 5 runs (8 atoms): from 9 s (216 k-points, light settings) to 18 s (216 k-points, spin-polarised, light settings) on 4 vCPUs, summing to 75 s.", "r²SCAN relaxation (8 atoms, 294 k-points, 5 steps): 21 s on 4 vCPUs (AMD EPYC).", "r²SCAN relaxation (8 atoms, 648 k-points, 5 steps): 16 s on 16 vCPUs (AMD EPYC).", "r²SCAN single point with band energies (8 atoms, 384 k-points, bands at 160 k-points): 41 s on 4 vCPUs (Intel Xeon).", "Together these used 14 vCPU-minutes."]}}